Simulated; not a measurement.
{"formula": "PbP2O7", "space_group": "P2_1", "property": "refractive index and optical absorption", "method": {"name": "r²SCAN by independent particles, moved to HSE06's gap, without excitons, local fields, phonons or spin–orbit coupling", "program": "dft", "known_error": "In our tests on 54 crystals with direct gaps over 1.2 eV, it missed the refractive index measured below the gap by 3% on average, while Abbe numbers were about a quarter too high, and absorption near the edge was often only half the measured."}, "notes": ["If p, d or f levels of Pb form a band edge, spin–orbit coupling mixes them, which can brighten a weak or forbidden transition, though not one that parity forbids, and can shrink the spread between polarisations.", "The onsets share the error of HSE06's gap. In our tests on 150 semiconductors to which it gave 1 to 4 eV, HSE06 missed the measured gap by 0.3 eV on average, and was up to about 1 eV too narrow in ionic ones.", "The remaining notes are on the crystal's structure and ground state.", "The gap in r²SCAN is typically 20 to 30% too narrow, by our tests."], "structure": {"cell": {"a": 4.979, "b": 8.343, "c": 7.301, "beta": 110.88}, "sites": [["Pb", "2a", 0.0096, 0, 0.2239], ["P", "2a", 0.3905, 0.8166, 0.985], ["P", "2a", 0.3877, 0.7278, 0.5961], ["O", "2a", 0.2191, 0.5737, 0.5892], ["O", "2a", 0.2565, 0.6568, 0.0038], ["O", "2a", 0.2424, 0.9616, 0.0319], ["O", "2a", 0.2919, 0.196, 0.3525], ["O", "2a", 0.2875, 0.3105, 0.8976], ["O", "2a", 0.2822, 0.8226, 0.4077], ["O", "2a", 0.3484, 0.8437, 0.7591]], "relaxed_in": "r²SCAN", "starting_structure": "a calculated one from the Open Quantum Materials Database"}, "values": {"refractive_index_at_long_wavelengths": 1.73, "electronic_permittivity": 2.98, "refractive_index_at_589_nm": 1.77, "refractive_index_at_589_nm_by_polarisation": {"at 3° from c": 1.72, "along b": 1.78, "nearly perpendicular to the bc plane": 1.8}, "birefringence_at_long_wavelengths": 0.069, "birefringence_at_589_nm": 0.087, "abbe_number": 24, "onset_of_direct_absorption_at_1_per_μm_eV": 3.99, "onset_above_band_gap_eV": 0.34, "onset_of_direct_absorption_at_10_per_μm_eV": 4.35, "direct_absorption_at_589_nm_per_μm": 0, "efficiency_of_an_ideal_solar_cell_0.5_μm_thick_by_direct_absorption_percent": 0.1}, "ground_state": {"method": "r²SCAN", "program": "dft", "energy_above_hull_meV_per_atom": 35, "magnetic_order": "none"}, "notes_on_the_results": {"notes": ["Every transition is moved up by 1.09 eV, which makes the least direct gap 3.66 eV, as in HSE06. That is also its band gap, to within 0.02 eV.", "The transition across r²SCAN's least direct gap, at Γ, is forbidden or nearly so: its Kane energy 2|p|²/m is under 0.01 eV. The first transition at that point whose mean Kane energy is 1 eV or more lies 1.43 eV higher.", "Direct absorption that is under 1 per μm, but can still matter in a thick piece, begins at the least direct gap of 3.66 eV.", "Some polarisation reaches 1 per μm at 3.90 eV, and at 4.28 eV all of them do, a spread of 0.38 eV. The first polarisation lies nearly perpendicular to the bc plane and the last at 8° from c, 88° apart.", "Up to 11 eV, the mean ε₂, smoothed by 0.1 eV, has peaks of 2.2 at 4.8 eV and 0.80 at 7.3 eV."]}, "run_times": {"this_property": ["HSE06 single point with band energies (20 atoms, 40 k-points, bands at 7 k-points): 64 s on 16 vCPUs (Intel Xeon).", "r²SCAN single point with independent-particle optics (20 atoms, 60 k-points, 127 bands, k·p interpolation between the k-points): 95 s on 4 vCPUs (Intel Xeon).", "r²SCAN single point with independent-particle optics (20 atoms, 60 k-points, 1 k-point for the optics, 32 empty bands): 36 s on 4 vCPUs (Intel Xeon).", "Together these used 26 vCPU-minutes."]}}